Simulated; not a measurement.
{"material": "amorphous Ti₀.₉Lu₀.₁O₁.₉₅ on monolayer MoSe₂", "family": "amorphous insulators on monolayer channels", "design": {"channel": "MoSe2", "host": "Ti", "guest": "Lu", "share": 0.1, "nitrogen": 0}, "what": "one cell of amorphous Ti₀.₉Lu₀.₁O₁.₉₅", "formula": "Lu4Ti32O70", "method": "Quenched from the melt with the learned potential PET-MAD, which also gave the vibrations, and relaxed with its cell in r²SCAN (our DFT code). The gap with vibrations is from one snapshot, so its difference from the gap at rest is noisy. A gap is at Γ. It passes over one filled level for every 20 anions, and up to as many empty ones that are spread over fewer than ten atoms. The number of empty levels that are passed over is 2 in r²SCAN, 2 in HSE06, and in dielectric-dependent PBE0 2 at rest and 0 in the snapshot. So those four gaps may not all end on the same level. With no empty level passed over in each, and the same filled ones, the gaps would be 3.25, 4.49, 5.00 and 4.87 eV. Our DFT code is version 0.2.0, and VASP is version 6.6.1, in our patched build r10. PET-MAD gives forces in two ways, as the gradient of its energy and by a quicker direct prediction, which needn't agree with it. This cell was quenched with the gradient, and the glasses in the method's own check against measurements with the direct forces. The optical permittivity is from r²SCAN in VASP.", "check_against_measurements": {"summary": "This method failed its check, against 20 barriers for holes by photoemission on MoS₂ and WS₂ of one or more layers. A change of insulator was 1.31 eV off (root mean square), where 0.5 was allowed and predicting no change gives 1.28. The values were 1.0 eV off, and the worst, one each of TiO₂ and ZnO, 2.5 eV. Three changes of channel on silica were 0.95 eV off, against 0.57. Six conduction edges by internal photoemission were from 0.4 eV too low to 1.4 eV too high. These figures are from before hydrogen was tethered to the anions in the melt. The channel's gap, which the barrier for electrons subtracts, is unchecked, as are the density, the permittivity and the bonds.", "properties": {}}, "caveats": ["By our own rule, a cell is partly crystallised if its cations' strongest Bragg peak is over half a perfect crystal's. Glassy ones have 0.15 to 0.4 of it, and some lie between.", "The hybrid's gaps of these glasses can miss those of real films by about 2 eV either way. Silica's is 9.9 eV against a measured 8.9 (Afanas'ev and Stesmans, 2000)."], "quench_ps": 14.7, "partly_crystallised": false, "density_g_cm3": 3.794, "optical_permittivity_zz": 4.474, "gap_ev": {"r2scan": 3.502, "hse06": 4.719, "dielectric_dependent_pbe0": 5.228, "dielectric_dependent_pbe0_with_vibrations": 4.868}, "cations": {"Lu": {"anions_around": 6.25, "median_bond_angstrom": 2.246}, "Ti": {"anions_around": 5.156, "median_bond_angstrom": 1.908}}, "largest_force_left_ev_angstrom": 0.057, "structure_from_learned_potential": {"lattice_angstrom": [[11.354, 0.0, 0.0], [0.0, 11.354, 0.0], [0.0, 0.0, 11.354]], "sites_fractional": [["O", 0.0275, 0.8095, 0.3361], ["O", 0.6848, 0.5636, 0.6998], ["O", 0.2787, 0.8139, 0.4379], ["O", 0.2228, 0.0296, 0.3206], ["O", 0.7529, 0.6868, 0.5137], ["O", 0.987, 0.4848, 0.9766], ["Ti", 0.8013, 0.6676, 0.7097], ["Ti", 0.446, 0.3776, 0.4645], ["Ti", 0.1352, 0.1457, 0.8179], ["Ti", 0.8918, 0.9717, 0.273], ["Ti", 0.2942, 0.9254, 0.9365], ["Ti", 0.5177, 0.1292, 0.5352], ["Ti", 0.7019, 0.5447, 0.4266], ["O", 0.1065, 0.3856, 0.2905], ["O", 0.8737, 0.6317, 0.3422], ["O", 0.323, 0.7298, 0.0897], ["Ti", 0.7398, 0.2472, 0.4665], ["O", 0.0276, 0.0971, 0.9366], ["O", 0.8406, 0.634, 0.1095], ["Ti", 0.8835, 0.2065, 0.7301], ["O", 0.0769, 0.5955, 0.2036], ["O", 0.6278, 0.9617, 0.9006], ["Ti", 0.2462, 0.3079, 0.0553], ["Lu", 0.1011, 0.1866, 0.2665], ["O", 0.5268, 0.8037, 0.5246], ["O", 0.3362, 0.8088, 0.8417], ["O", 0.0785, 0.2809, 0.0943], ["O", 0.9087, 0.8397, 0.1439], ["O", 0.951, 0.7127, 0.611], ["Ti", 0.5372, 0.4903, 0.6845], ["Ti", 0.3237, 0.573, 0.0784], ["Ti", 0.1844, 0.5119, 0.3428], ["O", 0.7565, 0.2023, 0.0222], ["Ti", 0.4833, 0.768, 0.1208], ["O", 0.7748, 0.4181, 0.4702], ["O", 0.271, 0.2034, 0.1763], ["O", 0.2474, 0.2492, 0.9092], ["O", 0.3836, 0.2151, 0.467], ["Ti", 0.4343, 0.8501, 0.4138], ["O", 0.4932, 0.7954, 0.2739], ["O", 0.1526, 0.9024, 0.017], ["O", 0.5471, 0.3955, 0.8183], ["O", 0.6461, 0.7818, 0.0691], ["Ti", 0.0666, 0.5752, 0.6228], ["O", 0.7336, 0.241, 0.3114], ["O", 0.1199, 0.4191, 0.6263], ["O", 0.3093, 0.5446, 0.2504], ["Lu", 0.6872, 0.8925, 0.528], ["O", 0.9222, 0.5407, 0.7346], ["O", 0.205, 0.0103, 0.8205], ["Lu", 0.4122, 0.2406, 0.7945], ["O", 0.0879, 0.9659, 0.5232], ["O", 0.5525, 0.2027, 0.924], ["Ti", 0.04, 0.4338, 0.122], ["O", 0.1294, 0.2184, 0.4728], ["O", 0.4466, 0.6133, 0.7062], ["O", 0.2881, 0.4292, 0.4505], ["O", 0.3202, 0.5685, 0.9111], ["O", 0.0095, 0.0414, 0.1733], ["O", 0.8321, 0.8804, 0.4105], ["Ti", 0.5241, 0.0484, 0.9881], ["O", 0.5528, 0.5066, 0.4969], ["O", 0.79, 0.7108, 0.869], ["O", 0.1933, 0.4642, 0.0639], ["O", 0.8713, 0.9081, 0.9431], ["O", 0.6792, 0.0833, 0.5085], ["Ti", 0.6966, 0.177, 0.1636], ["Ti", 0.7631, 0.4839, 0.1321], ["Ti", 0.0213, 0.1148, 0.5257], ["Ti", 0.9016, 0.4328, 0.8569], ["O", 0.5906, 0.283, 0.5227], ["O", 0.4358, 0.9162, 0.0542], ["Ti", 0.5085, 0.4378, 0.1792], ["Ti", 0.9589, 0.6946, 0.2206], ["O", 0.4719, 0.0092, 0.4149], ["Ti", 0.0101, 0.9719, 0.0255], ["O", 0.7553, 0.842, 0.6907], ["Ti", 0.1581, 0.906, 0.3953], ["O", 0.1794, 0.6447, 0.7038], ["O", 0.7626, 0.4569, 0.9634], ["O", 0.9513, 0.0921, 0.376], ["Ti", 0.3168, 0.6599, 0.788], ["O", 0.4052, 0.3748, 0.6353], ["O", 0.661, 0.5223, 0.266], ["Ti", 0.7629, 0.9368, 0.8245], ["O", 0.8762, 0.218, 0.5658], ["O", 0.397, 0.3869, 0.077], ["O", 0.0936, 0.5962, 0.4642], ["O", 0.3892, 0.0642, 0.9087], ["O", 0.9905, 0.3019, 0.8144], ["O", 0.7658, 0.032, 0.2093], ["O", 0.4927, 0.5915, 0.1086], ["Ti", 0.7927, 0.7679, 0.0228], ["O", 0.4861, 0.1083, 0.6803], ["O", 0.7982, 0.0764, 0.7662], ["O", 0.7725, 0.3152, 0.7951], ["Ti", 0.9096, 0.7402, 0.4586], ["Ti", 0.2267, 0.317, 0.5747], ["Lu", 0.3996, 0.1397, 0.288], ["O", 0.242, 0.2149, 0.6932], ["O", 0.6324, 0.362, 0.1073], ["O", 0.8817, 0.4075, 0.1855], ["O", 0.5439, 0.1174, 0.15], ["O", 0.4756, 0.339, 0.3046], ["O", 0.0234, 0.1156, 0.6924], ["Ti", 0.6667, 0.3196, 0.9224]]}, "structure_after_r2scan": {"lattice_angstrom": [[11.435, -0.267, 0.037], [-0.267, 11.308, -0.064], [0.037, -0.064, 11.351]], "sites_fractional": [["O", 0.0266, 0.8106, 0.3376], ["O", 0.6922, 0.561, 0.7007], ["O", 0.2792, 0.8181, 0.4353], ["O", 0.2221, 0.0324, 0.3185], ["O", 0.7538, 0.6907, 0.5183], ["O", 0.9874, 0.4868, 0.9818], ["Ti", 0.8103, 0.6677, 0.714], ["Ti", 0.4486, 0.3743, 0.4628], ["Ti", 0.138, 0.1335, 0.8117], ["Ti", 0.8924, 0.969, 0.2728], ["Ti", 0.2901, 0.923, 0.9321], ["Ti", 0.5168, 0.1271, 0.5345], ["Ti", 0.7083, 0.5447, 0.4264], ["O", 0.1039, 0.385, 0.2913], ["O", 0.8724, 0.6296, 0.3484], ["O", 0.3251, 0.7269, 0.0871], ["Ti", 0.7405, 0.248, 0.4675], ["O", 0.0315, 0.0928, 0.9343], ["O", 0.8362, 0.6318, 0.116], ["Ti", 0.8834, 0.2123, 0.7282], ["O", 0.071, 0.5931, 0.2053], ["O", 0.6188, 0.9675, 0.8977], ["Ti", 0.2385, 0.3051, 0.0536], ["Lu", 0.1025, 0.1874, 0.2685], ["O", 0.5279, 0.8109, 0.5207], ["O", 0.3429, 0.8071, 0.842], ["O", 0.0739, 0.2766, 0.0966], ["O", 0.91, 0.8366, 0.1459], ["O", 0.9561, 0.7153, 0.6101], ["Ti", 0.5411, 0.4928, 0.6833], ["Ti", 0.324, 0.5693, 0.078], ["Ti", 0.1874, 0.5101, 0.3491], ["O", 0.7494, 0.2035, 0.0233], ["Ti", 0.4833, 0.7719, 0.115], ["O", 0.7775, 0.4188, 0.4699], ["O", 0.2694, 0.2059, 0.1752], ["O", 0.2445, 0.2428, 0.9079], ["O", 0.3862, 0.213, 0.4661], ["Ti", 0.4359, 0.8524, 0.409], ["O", 0.4953, 0.8006, 0.268], ["O", 0.1493, 0.8981, 0.0156], ["O", 0.5502, 0.3952, 0.8146], ["O", 0.6465, 0.7821, 0.0574], ["Ti", 0.071, 0.5765, 0.624], ["O", 0.7282, 0.2372, 0.3121], ["O", 0.124, 0.4208, 0.6304], ["O", 0.3038, 0.5516, 0.2505], ["Lu", 0.6921, 0.8917, 0.539], ["O", 0.929, 0.542, 0.7343], ["O", 0.2009, 0.9973, 0.8106], ["Lu", 0.41, 0.2415, 0.7941], ["O", 0.0869, 0.9702, 0.5211], ["O", 0.5441, 0.2072, 0.9264], ["Ti", 0.0372, 0.431, 0.1252], ["O", 0.1313, 0.2214, 0.4735], ["O", 0.4571, 0.6167, 0.7087], ["O", 0.2923, 0.427, 0.4492], ["O", 0.3228, 0.5645, 0.9086], ["O", 0.0113, 0.0401, 0.1726], ["O", 0.8331, 0.8842, 0.415], ["Ti", 0.5176, 0.0514, 0.9867], ["O", 0.5593, 0.5048, 0.4995], ["O", 0.8053, 0.6979, 0.8745], ["O", 0.1907, 0.4616, 0.0642], ["O", 0.8628, 0.9114, 0.9494], ["O", 0.6757, 0.0822, 0.5123], ["Ti", 0.6992, 0.165, 0.1653], ["Ti", 0.7628, 0.4781, 0.1333], ["Ti", 0.0205, 0.1165, 0.525], ["Ti", 0.9031, 0.4367, 0.8586], ["O", 0.5915, 0.2824, 0.5207], ["O", 0.4314, 0.9179, 0.052], ["Ti", 0.5076, 0.4416, 0.1748], ["Ti", 0.9587, 0.6915, 0.2235], ["O", 0.4669, 0.0127, 0.4074], ["Ti", 0.011, 0.9691, 0.026], ["O", 0.7564, 0.8392, 0.704], ["Ti", 0.1604, 0.9079, 0.3962], ["O", 0.1861, 0.6482, 0.7034], ["O", 0.7645, 0.4567, 0.9633], ["O", 0.9511, 0.0937, 0.3745], ["Ti", 0.3241, 0.6572, 0.7872], ["O", 0.4041, 0.3772, 0.6347], ["O", 0.6629, 0.5195, 0.268], ["Ti", 0.7581, 0.944, 0.8319], ["O", 0.8776, 0.2205, 0.5637], ["O", 0.3907, 0.3905, 0.0767], ["O", 0.1009, 0.5945, 0.4668], ["O", 0.3819, 0.064, 0.908], ["O", 0.9874, 0.3081, 0.8154], ["O", 0.7675, 0.024, 0.2074], ["O", 0.4929, 0.596, 0.111], ["Ti", 0.7941, 0.763, 0.0242], ["O", 0.4808, 0.1102, 0.6794], ["O", 0.7949, 0.0792, 0.7646], ["O", 0.7718, 0.3155, 0.793], ["Ti", 0.9072, 0.7456, 0.462], ["Ti", 0.229, 0.3223, 0.5785], ["Lu", 0.3978, 0.1424, 0.2843], ["O", 0.2418, 0.2129, 0.6913], ["O", 0.6245, 0.3682, 0.0996], ["O", 0.8783, 0.4017, 0.1851], ["O", 0.5432, 0.1148, 0.1506], ["O", 0.4721, 0.3421, 0.3015], ["O", 0.0185, 0.118, 0.6918], ["Ti", 0.6641, 0.322, 0.9191]]}, "run_times": ["r²SCAN and HSE06 on the channel in our DFT code, 2 runs (3 to 12 atoms): 10 to 58 s each on 16 vCPUs (AMD EPYC).", "melt and quench of the film with PET-MAD, 16 runs (133 atoms): 1,618 to 2,297 s each on 4 vCPUs (AMD EPYC).", "relaxation of the sheet on the film with PET-MAD and D3, 16 runs (169 atoms): 446 to 857 s each on 4 vCPUs (AMD EPYC).", "r²SCAN+rVV10 relaxation of the stack in our DFT code, 15 runs (169 atoms): 89 to 250 s each on 16 vCPUs (AMD EPYC).", "melt, quench and vibrations of the glass with PET-MAD, on its energy's gradient, 6 runs (106 atoms): 4,330 to 4,583 s each on 4 vCPUs (AMD EPYC).", "r²SCAN relaxation of the glass in our DFT code, 6 runs (106 atoms): 146 to 385 s each on 16 vCPUs (AMD EPYC).", "levels of the glass in our DFT code, once with HSE06 and twice with dielectric-dependent PBE0, 6 runs (106 atoms): 308 to 841 s each on 16 vCPUs (AMD EPYC).", "r²SCAN+rVV10 relaxation of the stack in our DFT code, with no result as it stopped with an error, 2 runs: 233 to 266 s each on 16 vCPUs (AMD EPYC, Intel Xeon)."]}